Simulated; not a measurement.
{"formula": "LaMg2", "space_group": "Fd-3m", "property": "plasma frequency and Fermi velocity", "method": {"name": "r²SCAN", "program": "The DFT code and BoltzTraP2 26.3.1", "known_error": "In our tests on 28 metals, its plasma frequencies missed the measured ones by 13% in the median and were mostly too high, most of all in the magnets Fe and FeSn, at 1.7 and 2.6 times the measured."}, "notes": ["BoltzTraP2 interpolated the bands from 120 irreducible k-points. The sums over the Fermi surface are at 300 K, without spin–orbit coupling. The plasma frequency is Drude's, unscreened. All electrons are taken to have one mean free path λ, which isn't calculated. Correlations that make electrons heavier are left out."], "structure": {"origin_choice": 2, "cell": {"a": 8.791}, "sites": [["La", "8a", 0.125, 0.125, 0.125], ["Mg", "16d", 0.5, 0.5, 0.5]], "relaxed_in": "r²SCAN", "starting_structure": "a measured one from the Crystallography Open Database"}, "values": {"plasma_frequency_eV": 3.39, "rms_fermi_velocity_1e5_m_per_s": 4.09, "resistivity_times_mean_free_path_1e-16_ohm_m2": 18.3}, "ground_state": {"method": "r²SCAN", "program": "dft", "energy_above_hull_meV_per_atom": 0, "magnetic_order": "none"}, "run_times": {"this_property": ["r²SCAN single point with band energies, 3 runs (6 atoms, 7×7×7 k-mesh): from 6 s (bands at 22 k-points) to 19 s (bands at 120 k-points) on 4 vCPUs, summing to 33 s.", "r²SCAN single point with band energies, 2 runs (6 atoms, 7×7×7 k-mesh, bands at 320 k-points): 9 to 13 s each on 16 vCPUs.", "BoltzTraP2, band interpolation and Boltzmann transport, 3 runs (6 atoms, 5 bands): from 2 s (22 irreducible k-points) to 2 s (120 irreducible k-points) on 4 vCPUs (AMD EPYC), summing to 6 s.", "Together these used 8.5 vCPU-minutes."]}}